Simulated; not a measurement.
{"formula": "Ca2LaNbO6", "space_group": "Pc", "property": "point defect", "of": {"defect": "F on O's site", "site": ["O", "2a", 0.9694, 0.4706, 0.8139]}, "method": {"name": "HSE06 supercell at one k-point, with the atoms held where r²SCAN left them after a search in PBEsol, and corrected for its size", "program": "VASP 6.6.1, with our DFT code for the band gap and the permittivities, and pydefect 0.10.1 for the correction"}, "notes": ["Only the nearest neighbours are listed, so longer bonds may be left out.", "In such a compound of Nb, HSE06's gap may be too wide as well as too narrow, and the levels' depths err with it.", "The remaining notes are on the crystal's structure and ground state.", "In a wide-gap oxide of Ti, V, Nb, Ta, Mo or W, the gap in r²SCAN is typically 0 to 15% below the measured edge of absorption, by our tests."], "caution": "Some of these results are doubtful; see the notes after them.", "values": {"host_band_gap_eV": 5.1, "stable_charges": [1, 0], "further_charges_may_be_stable": true, "transition_levels": [{"charges": "+1/0", "above_valence_band_eV": 4.43, "below_conduction_band_eV": 0.67}]}, "structure": {"cell": {"a": 5.658, "b": 5.903, "c": 9.924, "beta": 124.66}, "sites": [["Ca", "2a", 0, 0.1942, 0], ["Ca", "2a", 0.2284, 0.2478, 0.7461], ["La", "2a", 0.461, 0.3036, 0.4913], ["Nb", "2a", 0.7265, 0.2474, 0.2437], ["O", "2a", 0.0674, 0.0676, 0.2998], ["O", "2a", 0.3893, 0.4273, 0.1934], ["O", "2a", 0.4823, 0.0314, 0.6762], ["O", "2a", 0.617, 0.2978, 0.0165], ["O", "2a", 0.8454, 0.1949, 0.4751], ["O", "2a", 0.9694, 0.4706, 0.8139]], "relaxed_in": "r²SCAN", "starting_structure": "a guess, made by putting other elements into another crystal's structure, and relaxing or resizing it with learned potentials"}, "ground_state": {"method": "r²SCAN", "program": "our DFT code", "energy_above_hull_meV_per_atom": 0, "magnetic_order": "none"}, "notes_on_the_results": {"notes": ["Charges from +1 to −1 were calculated, in a supercell of 80 atoms whose images lie 11.3 Å apart. There, at one mean-value k-point, away from Γ, VASP relaxed twelve defect structures with PBEsol, and then, with r²SCAN, the best at each charge that the defect held. A relaxation stops, often at its first step in the second functional, once it is predicted to gain under 4 meV more in the first or 8 meV in the second, and that gain is counted. One that runs out of steps may have up to 50 meV left. The size correction (after Kumagai and Oba) uses a static permittivity of 25 to 46 by axis. Of three sites it is on the one that is lowest at a charge of +1, by 0.19 and 0.23 eV in PBEsol. Its other charges were started only there, and on another site its levels may differ. Of the six sites that O has, only three were calculated.", "VASP then ran HSE06 on two of the defect's structures and on the perfect cell, with the atoms held. Those are the states that were stable in r²SCAN or might become so, and the hybrid hasn't tested any other charge. The valence-band top is the perfect cell's highest level, moved by r²SCAN's step from its k-point to the true top, and the gap of 5.1 eV is HSE06's by our DFT code.", "As the Fermi level rises through the gap, the defect's charge goes from +1 to 0. (+1/0) lies 4.43 eV above the valence-band top and 0.67 eV below the conduction-band bottom. No negative state was found to be stable in the gap (but no starting structure put a second electron into the first one's distortion).", "Counting from the valence-band top, the study from r²SCAN's energies, in the same gap, has (+1/0) at 4.22 eV. That study's energy at a charge of 0 isn't plain r²SCAN's, whose self-interaction tends to spread a carrier. The trapped electron's energy is taken from its orbital, as calculated in the same structure without that carrier.", "At a charge of +1, it has 2 Ca at 2.31 to 2.39 Å, 1 Nb at 2.36 Å and 2 La at 2.79 to 3.01 Å, where O had 1 Nb at 2.01 Å, 2 Ca at 2.33 to 2.40 Å and 2 La at 2.65 to 3.00 Å. At a charge of 0, with one unpaired electron and 86% of the atoms' spin on one Nb, it has 2 Ca at 2.30 to 2.38 Å, 1 Nb at 2.33 Å and 2 La at 2.80 to 2.98 Å, where O had 1 Nb at 2.01 Å, 2 Ca at 2.33 to 2.40 Å and 2 La at 2.65 to 3.00 Å.", "With self-interaction taken out, the study in r²SCAN traps an electron 0.88 eV from the conduction-band bottom, at a charge of 0. Methods can differ by half an eV or more on such a carrier, even on one structure.", "At a charge of −1 the extra electrons spread widely from each of the search's usual starting structures that settled in PBEsol, whose conduction band lies too low. So four distorted starting structures were relaxed again at a k-point where that band lies 0.11 eV higher. None gave a settled structure with those electrons localised in the gap. A DX centre isn't ruled out."], "on_the_method": {"known_error": "Twenty donors' levels were 0.13 eV from measured ones on average, but the eight deeper than 0.1 eV were 0.3 off and the worst 1.2."}}, "run_times": {"this_property": ["Our DFT code, r²SCAN single point (20 atoms, 36 k-points): 14 s on 4 vCPUs (AMD EPYC).", "Our DFT code, HSE06 single point with band energies (20 atoms, 24 k-points, bands at 3 k-points): 99 s on 16 vCPUs (AMD EPYC).", "Our DFT code, r²SCAN single point with band energies (20 atoms, 80 k-points, bands at 4 k-points): 27 s on 4 vCPUs (AMD EPYC).", "Our DFT code, r²SCAN DFPT Γ-point phonons, permittivity and Born charges with their ground state (20 atoms, 36 k-points, further k-points of its own for the field's response): 48 s on 16 vCPUs (AMD EPYC).", "pydefect, finite-size charge corrections, 15 runs: 2 to 5 s each on 4 vCPUs, summing to 50 s.", "Its runs, timed or not, include those on the perfect crystal, and the semilocal search for the defect's structures."]}}